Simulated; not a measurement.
{"formula": "NaZnInCl4", "space_group": "P2_1/m", "property": "spin–orbit splittings at the band edges", "method": {"name": "r²SCAN with spin–orbit coupling", "program": "dft", "known_error": "In our tests on 11 semiconductors with no atom heavier than tellurium, r²SCAN's split-off energies were typically 5% under the measured ones (in Carrier and Wei, arXiv:cond-mat/0403409), while its gaps are usually too narrow, and its spin splittings have had only one test against measurement (Sakano et al., arXiv:1205.3005)."}, "notes": ["The bands, and so the gap, were made self-consistent with spin–orbit coupling, with no atom moved.", "The crystal has an inversion, which with time reversal keeps every level twofold, so no band's spins are split.", "Coordinates of k are in the reciprocal axes of the conventional cell.", "The remaining notes are on the crystal's structure and ground state.", "The gap of a halide in r²SCAN+rVV10 is typically 25 to 35% too narrow, by our tests."], "structure": {"cell": {"a": 6.573, "b": 6.857, "c": 8.42, "beta": 108.07}, "sites": [["Na", "2e", 0.2227, 0.25, 0.0588], ["Zn", "2e", 0.7733, 0.25, 0.1796], ["In", "2e", 0.2468, 0.25, 0.5695], ["Cl", "2e", 0.5497, 0.25, 0.9153], ["Cl", "2e", 0.5835, 0.25, 0.3605], ["Cl", "4f", -0.0029, 0.4948, 0.7794]], "relaxed_in": "r²SCAN+rVV10", "starting_structure": "a calculated one from the Alexandria database"}, "values": {"r²SCAN_gap_without_the_coupling_eV": 3.84, "r²SCAN_gap_with_the_coupling_eV": 3.81, "valence_top_at": "near k = (0, 0.38, 0.5)", "conduction_bottom_at": "near k = (0.5, 0.37, 0)", "valence_spin_splitting_meV": 0, "valence_spin_splitting_coefficient_α_eV_Å": 0, "conduction_spin_splitting_meV": 0, "conduction_spin_splitting_coefficient_α_eV_Å": 0}, "ground_state": {"method": "r²SCAN+rVV10", "program": "dft", "energy_above_hull_meV_per_atom": 26, "magnetic_order": "none"}, "notes_on_the_results": {"notes": ["Without the coupling, neither edge is a threefold level that lies clear of the other bands, so no split-off energy is given."]}, "run_times": {"this_property": ["r²SCAN single point (14 atoms, 24 k-points): 9 s on 4 vCPUs (Intel Xeon).", "r²SCAN single point (14 atoms, 120 k-points): 9 s on 16 vCPUs (Intel Xeon).", "r²SCAN single point with band energies, 2 runs (14 atoms, 24 k-points): 12 s (bands at 58 k-points) and 16 s (bands at 86 k-points) on 16 vCPUs (Intel Xeon).", "r²SCAN single point with band energies (14 atoms, 24 k-points, bands at 37 k-points): 27 s on 4 vCPUs (Intel Xeon).", "r²SCAN+SOC single point with band energies (14 atoms, 24 k-points, with a search for the band edges over many further k-points): 44 s on 16 vCPUs (Intel Xeon).", "Together these used 24 vCPU-minutes."]}}